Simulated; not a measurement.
{"material": "CuPd(110) on LiCl(110) (rock salt structure)", "family": "metal films on oxides and halides", "design": {"metal": "CuPd(110)", "substrate": "LiCl(110)"}, "interface": "CuPd(110) on LiCl(110) (rock salt structure)", "metal_structure": "caesium chloride", "model": "A clean film on a clean face, at 0 K. It is strained to a common cell with at least six of its atoms to a layer, and never to a smaller one or a multiple of that, even where the two lattices match, so it usually meets the face at many different sites. The work of adhesion is the work to part them, or twice the metal's surface energy if that is less. The contact angle follows from it by the Young–Dupré equation.", "method": "r²SCAN+rVV10 with PAW at 450 eV, in the DFT code. The learned potential PET-MAD searched for the face's reconstruction and the film's placing, and DFT relaxed the lowest that it found, with the ceramic's lower half held and the film's outer layers rigid. There is no dipole correction. Each material's crystal and surface energy, and an insulator's band edges, were calculated once beforehand, and aren't among this design's timed runs.", "check_against_measurements": {"summary": "The work of adhesion was compared with published wetting, mostly read at second hand (Harding 1970, Ogino 1973, Li 1992, Gladkikh 2015, and others). Nearly all is of liquid drops, whose works were divided by 0.78, the median ratio of the liquids' measured tensions to the calculated surface energies. On 46 pairs, changes were 0.73 J/m² off, against 0.84 for predicting none, but changes of substrate alone were no better than predicting none, and Fe, Co and Ni on silica came out about 1 J/m² too low. So the least change is supported only for a change of metal. A single contact angle, fitted to all pairs, does better, at 0.60. Pairs that reacted in the laboratory were left out, though some are allowed here, such as Ti on MgO. The angle was not scored, and the height and the barrier are unchecked. Three pairs that were found later, on Y₂O₃ and BaTiO₃, were missed by 0.4 to 0.6 J/m², and leave those figures nearly as they are. Only 16 of the listed crystals were compared, so the rest are unchecked, as are films of Sb, Bi and compounds.", "properties": {"work of adhesion": {"bar": "missed, with an error in a change of 0.73 J/m² where at most 0.45 was allowed, and 73% of signs right where 80% were needed", "least_change_taken_as_resolved": "0.8 J/m²"}}, "failed": {"a work of adhesion's change between two substrates": "an error in a change of 0.68 J/m², against a bar of 0.45 and 0.60 for predicting no change"}}, "warnings": ["The film is perfectly ordered, and none of its elements is let gather at a face. Its contact angle is only formal."], "work_of_adhesion_J_per_m2": 0.69, "work_to_part_J_per_m2": 0.69, "work_to_part_before_sides_relax_J_per_m2": 0.76, "work_to_part_by_PET_MAD_J_per_m2": 0.44, "given_back_as_sides_relax_J_per_m2": {"film": 0.02, "ceramic": 0.05}, "contact_angle_degrees": 130, "metal_surface_energy_J_per_m2": 1.95, "ceramic_surface_energy_mean_of_both_faces_J_per_m2": 0.5, "first_layer_above_highest_ceramic_atom_angstrom": 2.48, "first_layer_to_nearest_ceramic_atom": {"Cu–Cl": {"least_angstrom": 2.42, "mean_angstrom": 2.99, "film_atoms": 3, "film_atoms_near_the_least": 1, "near_means_within_angstrom": 0.35}, "Cu–Li": {"least_angstrom": 2.93, "mean_angstrom": 3.09, "film_atoms": 3, "film_atoms_near_the_least": 2, "near_means_within_angstrom": 0.35}, "Pd–Cl": {"least_angstrom": 2.85, "mean_angstrom": 3.07, "film_atoms": 3, "film_atoms_near_the_least": 2, "near_means_within_angstrom": 0.35}, "Pd–Li": {"least_angstrom": 2.65, "mean_angstrom": 3.01, "film_atoms": 3, "film_atoms_near_the_least": 1, "near_means_within_angstrom": 0.35}}, "in_the_top_angstrom_of_a_cell_of_the_bare_face": "1 Cl and 1 Li", "area_angstrom2": 36.5, "film_principal_strains": [-0.0112, -0.0112], "angle_as_laid_between_film_shortest_in_plane_bond_and_face_shortest_repeat_degrees": 19.5, "k_mesh": [5, 4, 1], "electron_barrier_with_HSE06_edges_eV": 4.1, "ceramic_HSE06_gap_on_its_mesh_eV": 7.91, "barrier_range_over_the_middle_atoms_eV": 0.37, "barrier_definition": "The bulk's HSE06 conduction edge, lined up on the electrostatic potential at the slab's middle atoms, less the slab's r²SCAN+rVV10 Fermi level. The range is the span of those atoms' line-ups. That span is between single sites of a thin, relaxed slab, and isn't the mean's error. In 173 test designs the innermost atoms alone moved the mean by at most about 0.25 eV.", "bulk_HSE06_and_r2SCAN_edges_seconds_on_16_CPUs": 10, "crystals": ["LiCl is indexed in Fm-3m, with a = 5.080 Å, as DFT relaxed it. It started from the Crystallography Open Database's entry 1010326, which PET-MAD relaxed first.", "CuPd is indexed in Pm-3m, with a = 2.966 Å, as DFT relaxed it. It started from the Crystallography Open Database's entry 9008813, which PET-MAD relaxed first."], "structure_relaxed_by_PET_MAD": {"cell_angstrom": [[0.0, 5.08, 0.0], [-7.184, 0.0, 0.0], [0.0, 0.0, 27.043]], "elements": ["Cl", "Cl", "Li", "Li", "Cl", "Cl", "Li", "Li", "Cl", "Cl", "Li", "Li", "Cl", "Cl", "Li", "Li", "Cl", "Cl", "Li", "Li", "Pd", "Pd", "Pd", "Cu", "Cu", "Cu", "Pd", "Pd", "Pd", "Cu", "Cu", "Cu", "Pd", "Pd", "Pd", "Cu", "Cu", "Cu", "Pd", "Pd", "Pd", "Cu", "Cu", "Cu"], "positions_angstrom": [[-3.6, 2.537, 5.5], [-0.008, 2.537, 5.5], [-3.597, 5.066, 5.786], [-0.005, 5.066, 5.786], [-1.802, 5.078, 7.337], [-5.394, 5.078, 7.337], [-1.813, 2.533, 7.188], [-5.405, 2.533, 7.188], [-3.592, 2.54, 9.146], [0.0, 2.54, 9.146], [-3.592, 0.0, 9.146], [0.0, 0.0, 9.146], [-1.789, -0.001, 10.991], [-5.401, -0.004, 10.982], [-1.783, 2.543, 10.915], [-5.403, 2.536, 10.911], [-3.601, 2.52, 12.705], [-0.002, 2.548, 12.736], [-3.598, 5.045, 12.614], [0.006, 5.078, 12.682], [-1.297, 1.911, 15.182], [-6.124, 3.628, 15.17], [-3.71, 0.224, 15.273], [-3.711, 2.766, 15.058], [-1.324, 4.471, 15.234], [-6.097, 1.062, 15.238], [-2.544, 3.595, 17.297], [-0.119, 0.222, 17.343], [-4.879, 1.934, 17.304], [-2.481, 1.075, 17.32], [-0.118, 2.764, 17.305], [-4.94, 4.456, 17.312], [-1.313, 1.913, 19.446], [-6.102, 3.606, 19.446], [-3.707, 0.22, 19.446], [-3.707, 2.76, 19.446], [-1.312, 4.453, 19.446], [-6.102, 1.067, 19.446], [-2.51, 3.606, 21.543], [-0.115, 0.22, 21.543], [-4.905, 1.913, 21.543], [-2.51, 1.067, 21.543], [-0.115, 2.76, 21.543], [-4.904, 4.453, 21.543]]}, "structure_relaxed_by_DFT": {"cell_angstrom": [[0.0, 5.08, 0.0], [-7.184, 0.0, 0.0], [0.0, 0.0, 27.043]], "elements": ["Cl", "Cl", "Li", "Li", "Cl", "Cl", "Li", "Li", "Cl", "Cl", "Li", "Li", "Cl", "Cl", "Li", "Li", "Cl", "Cl", "Li", "Li", "Pd", "Pd", "Pd", "Cu", "Cu", "Cu", "Pd", "Pd", "Pd", "Cu", "Cu", "Cu", "Pd", "Pd", "Pd", "Cu", "Cu", "Cu", "Pd", "Pd", "Pd", "Cu", "Cu", "Cu"], "positions_angstrom": [[-3.6, 2.537, 5.5], [-0.008, 2.537, 5.5], [-3.597, 5.066, 5.786], [-0.005, 5.066, 5.786], [-1.802, 5.078, 7.337], [-5.394, 5.078, 7.337], [-1.813, 2.533, 7.188], [-5.405, 2.533, 7.188], [-3.592, 2.54, 9.146], [0.0, 2.54, 9.146], [-3.592, 0.0, 9.146], [0.0, 0.0, 9.146], [-1.787, 0.007, 10.968], [-5.398, 0.001, 10.961], [-1.785, 2.55, 10.979], [-5.405, 2.538, 10.974], [-3.605, 2.535, 12.675], [-0.004, 2.559, 12.694], [-3.592, 5.055, 12.612], [0.007, 5.104, 12.704], [-1.292, 1.88, 15.149], [-6.121, 3.636, 15.144], [-3.71, 0.216, 15.247], [-3.704, 2.755, 15.084], [-1.335, 4.434, 15.224], [-6.083, 1.079, 15.226], [-2.537, 3.593, 17.279], [-0.116, 0.216, 17.304], [-4.884, 1.927, 17.283], [-2.479, 1.07, 17.282], [-0.119, 2.758, 17.266], [-4.937, 4.449, 17.279], [-1.316, 1.915, 19.403], [-6.105, 3.608, 19.403], [-3.71, 0.222, 19.403], [-3.71, 2.762, 19.403], [-1.315, 4.455, 19.403], [-6.105, 1.068, 19.403], [-2.513, 3.608, 21.5], [-0.118, 0.222, 21.5], [-4.908, 1.915, 21.5], [-2.513, 1.068, 21.5], [-0.118, 2.762, 21.5], [-4.907, 4.455, 21.5]]}, "run_times": ["search of a film's placings with PET-MAD (44 atoms): 41 s on 16 vCPUs (AMD EPYC).", "r²SCAN+rVV10 relaxation of a slab, 5 runs (20 to 44 atoms): 17 to 58 s each on 16 vCPUs (AMD EPYC).", "r²SCAN+rVV10 levels of a slab (44 atoms): 22 s on 16 vCPUs (AMD EPYC)."]}